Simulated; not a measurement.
{"formula": "TiIrSe4", "space_group": "C2/m", "property": "relaxed structure and formation energy", "method": {"name": "r²SCAN+rVV10", "program": "dft", "known_error": "On layered crystals in our tests, it missed measured formation enthalpies by 0.08 eV per atom and volumes by 1.9% on average. Its competing phases and elements may have used any of our builds. Put on one zero, their energies agreed within 0.13 meV per atom in nine of ten, but about one magnetic run in fifty ended in another state."}, "notes": ["A learned potential took the relaxation's first steps, and DFT finished it. No distortion of lower symmetry was looked for, except any that an order of spins or orbitals brings, so the crystal may be unstable against one.", "The values with spin–orbit coupling rest on a further run, with no atom moved. All the others leave it out.", "The hull is built from a list of measured and predicted phases of these elements, in the same method. Most of those were relaxed by a learned potential and then loosely by DFT, which in a few left the potential's cell as it was.", "In our tests the cohesive energies of 22 transition metals missed by 0.4 eV per atom on average, and a compound carries its elements' errors in proportion.", "The states at the Fermi level are averaged over about 0.1 eV.", "A label such as Se1 counts that element's sites, in the structure's order.", "Our list of phases has no other structure of this formula, so none was compared."], "values": {"formation_energy_eV_per_atom": -0.774, "energy_above_hull_meV_per_atom": 85, "cohesive_energy_eV_per_atom": 4.66, "band_gap_eV": 0.0, "states_at_fermi_level_per_eV_per_atom": 0.47, "unenhanced_sommerfeld_coefficient_mJ_per_K2_per_mol_of_atoms": 1.1, "density_g_per_cm3": 7.25, "volume_Å3_per_atom": 21.22, "magnetic_order": "none", "formation_energy_with_spin_orbit_eV_per_atom": -0.777, "band_gap_with_spin_orbit_eV": 0.0, "states_at_fermi_level_with_spin_orbit_per_eV_per_atom": 0.46, "dimensions_of_bonding": 2, "is_polar": false, "nearest_neighbours_Å": {"Ir–Se": 2.5, "Ti–Se": 2.53}, "neighbours": {"Ti": "6 Se (2 at 2.53 and 4 at 2.55 Å) [TiSe₆ octahedron, angles 86 to 94°]", "Ir": "6 Se (4 at 2.50 and 2 at 2.52 Å) [IrSe₆ octahedron, angles 84 to 96°]", "Se1": "2 Ir at 2.50 Å and 1 Ti at 2.53 Å", "Se2": "1 Ir at 2.52 Å and 2 Ti at 2.55 Å"}, "shortest_distances_of_other_pairs_Å": {"Ti–Ir": 3.4, "Ti–Ti": 3.6, "Ir–Ir": 3.6}, "lowest_mixture_of_other_formulas": [{"formula": "IrSe2", "space_group": "Pnma", "share_of_atoms": 0.5, "formation_energy_eV_per_atom": -0.414, "structure_is_from": "the Materials Project"}, {"formula": "TiSe2", "space_group": "P-3m1", "share_of_atoms": 0.5, "formation_energy_eV_per_atom": -1.304, "structure_is_from": "the Materials Project"}], "energy_above_that_mixture_meV_per_atom": 85}, "structure": {"cell": {"a": 13.328, "b": 3.6, "c": 5.78, "beta": 113.37}, "sites": [["Ti", "2a", 0, 0, 0], ["Ir", "2d", 0, 0.5, 0.5], ["Se", "4i", 0.1236, 0, 0.4638], ["Se", "4i", 0.373, 0, 0.0415]], "relaxed_in": "r²SCAN+rVV10", "before_relaxation": {"source": "a calculated one from the Alexandria database", "space_group": "C2/m", "cell": {"a": 14.3, "b": 3.596, "c": 5.767, "beta": 109.75}, "sites": [["Ti", "2a", 0, 0, 0], ["Ir", "2d", 0, 0.5, 0.5], ["Se", "4i", 0.1149, 0, 0.4471], ["Se", "4i", 0.3814, 0, 0.0595]]}}, "notes_on_the_results": {"notes": ["Through its 6 Se, Ti shares edges with 2 Ti and 4 Ir. Through its 6 Se, Ir shares edges with 4 Ti and 2 Ir.", "The strongest bonds, judged by their lengths, form layers, and the shortest contact between those is Se–Se at 3.60 Å.", "The formation energy is relative to ω-Ti (lower in r²SCAN+rVV10 than its usual form), fcc Ir and trigonal Se.", "No lower state came from starting with parallel or opposed spins."]}, "run_times": {"relaxation_and_ground_state": ["The learned potential PET-MAD, first guess at the structure, which DFT may not use (6 atoms): 13 s on 4 vCPUs (AMD EPYC).", "r²SCAN+rVV10 single point, 7 runs (6 atoms): from 10 s (240 k-points, light settings) to 20 s (240 k-points, spin-polarised, light settings) on 4 vCPUs (AMD EPYC), summing to 1.7 min.", "r²SCAN+rVV10 single point, 4 runs (12 atoms, spin-polarised, light settings): from 11 s to 19 s (both of those: 144 k-points) on 16 vCPUs (AMD EPYC), summing to 56 s.", "r²SCAN+rVV10 relaxation, 2 runs (6 atoms): 17 s (405 k-points, 7 steps) and 19 s (768 k-points, 6 steps) on 16 vCPUs (AMD EPYC).", "r²SCAN+rVV10 single point with band energies (6 atoms, 384 k-points, bands at 483 k-points): 10 s on 16 vCPUs (AMD EPYC).", "r²SCAN+rVV10 single point with density of states (6 atoms, 135 k-points, 1,080-point k-mesh for the density of states): 8 s on 16 vCPUs (AMD EPYC).", "r²SCAN+rVV10+SOC single point with density of states (6 atoms, 135 k-points, 1,080-point k-mesh for the density of states): 24 s on 16 vCPUs (AMD EPYC).", "Together these used 43 vCPU-minutes."]}}